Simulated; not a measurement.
{"formula": "Mg2NiSbO6", "space_group": "P2_1/m", "property": "magnetic ordering temperature, exchange couplings and magnons", "method": {"name": "r²SCAN+U (U = 2.4 eV on Ni) fit to collinear orders' energies, with a classical Monte Carlo", "program": "The DFT code and UppASD 6.0.2", "known_error": "On oxides and fluorides with a U it was mostly too low, and came within a quarter of the measured ordering temperature for 7 of 9 in our first test but only 1 of 11 in a second, where it gave 0.1 to 2 times the measured one, and it was far too high for a ferromagnetic iodide."}, "notes": ["These values belong to the calculated collinear order, which may well not be the real one, and another order would have others.", "The couplings are from the energies of collinear orders, with the relaxed crystal held. 17 runs were made, in cells of up to 40 atoms. The k-meshes have 48 to 96 points.", "The Curie–Weiss temperature is much rougher than an ordering temperature, and can have the wrong sign where couplings compete.", "A coupling's neighbours are the number of such pairs that an atom of its first site has, on average.", "With the same couplings, quantum spins S would have mean-field and Curie–Weiss temperatures (S + 1)/S times as large as these classical ones.", "With a U the couplings and magnons may still be too strong. Classical spins order too low, which can hide that in the temperature.", "The values leave out spin–orbit coupling.", "The remaining notes are on the crystal's structure and ground state.", "In our tests on oxides, the gap in r²SCAN with a U missed measured ones by 0.5 eV on average, and was about as often too wide as too narrow.", "r²SCAN+U can choose the wrong magnetic order, or give one to a crystal that really has none."], "caution": "Some of these results are doubtful; see the notes after them.", "structure": {"cell": {"a": 5.181, "b": 7.408, "c": 5.278, "beta": 94.21}, "sites": [["Mg", "2e", 0.025, 0.25, 0.5732], ["Mg", "2e", 0.5248, 0.25, 0.0314], ["Ni", "2a", 0, 0, 0], ["Sb", "2d", 0.5, 0, 0.5], ["O", "2e", 0.6329, 0.25, 0.4228], ["O", "2e", 0.8868, 0.25, 0.9276], ["O", "4f", 0.1678, 0.0626, 0.3176], ["O", "4f", 0.3342, 0.0696, 0.804]], "relaxed_in": "r²SCAN+U (U = 2.4 eV on Ni)", "starting_structure": "a calculated one from the Alexandria database"}, "values": {"curie_temperature_K": 8.3, "mean_field_temperature_K": 56, "curie_weiss_temperature_K": 56, "model_keeps_the_order": true, "magnon_bandwidth_meV": 60, "mean_spins_with_what_they_induce_μB": {"Ni": 1.0}, "chief_couplings": [{"pair": "Ni–Ni", "distance_Å": 3.7, "neighbours": 2, "J_meV": 7.29}, {"pair": "Ni–Ni", "distance_Å": 7.12, "neighbours": 2, "J_meV": 0.19}, {"pair": "Ni–Ni", "distance_Å": 7.41, "neighbours": 2, "J_meV": -0.29}]}, "ground_state": {"method": "r²SCAN+U", "program": "dft", "energy_above_hull_meV_per_atom": 128, "magnetic_order": "ferromagnetic", "kind_of_order_is_decided_in_this_method": false}, "notes_on_the_results": {"notes": ["They are fitted to E = −Σ J e·e over pairs of unit vectors, so a positive J favours parallel spins. There are 7 couplings, out to 7.4 Å, which take in those of longer bonds. Of the couplings, 4 are too small to tell from none, and taken as none. The fit misses the energies by 0.22 meV per spin, where those energies span 15 meV per spin. So large a misfit could hide weak couplings that matter, so the results are rough.", "All of one atom's couplings add up to: Ni +14.4 meV.", "In the model this order is stable against every small turn, so no spiral, canting or other order lies lower.", "In one direction its order has next to no stiffness, since its layers or chains are hardly coupled or since couplings cancel, and a lone layer or chain of such spins never quite orders. So the Monte Carlo's figure is only an estimate: the temperature at which the order spreads across the finite sample that was simulated, or across one of its layers. Whether and where the real crystal orders would depend on its anisotropy and on quantum fluctuations, which are left out.", "The magnons are from linear spin-wave theory without anisotropy, and some spins twist almost freely, at least in one direction, so no stiffness is given for the long waves.", "The remaining notes are on the crystal's structure and ground state.", "The magnetic order is undecided, since the lowest states are too close to rank with confidence.", "The gap depends on the order: in r²SCAN+U and on the same k-points, another state, with opposed spins and no net moment, has a gap that is 0.07 eV wider."]}, "run_times": {"this_property": ["r²SCAN+U single point, 17 runs (spin-polarised): from 11 s (20 atoms, 96 k-points) to 34 s (40 atoms, 48 k-points) on 16 vCPUs (AMD EPYC), summing to 5.9 min.", "UppASD, classical Heisenberg Monte Carlo temperature scan with the model's ground state and spin waves (2 spins and 6 couplings per cell, supercells of some thousands of spins): 22 s on 16 vCPUs (AMD EPYC).", "Together these used 1.7 vCPU-hours."]}}